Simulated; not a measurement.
{"formula": "LiZrIrSn", "space_group": "F-43m", "property": "refractive index and optical absorption", "method": {"name": "r²SCAN by independent particles, moved to HSE06's gap, without excitons, local fields, phonons or spin–orbit coupling", "program": "dft", "known_error": "In our tests on 54 crystals with direct gaps over 1.2 eV, it missed the refractive index measured below the gap by 3% on average, while Abbe numbers were about a quarter too high, and absorption near the edge was often only half the measured."}, "notes": ["The onsets share the error of HSE06's gap. In our tests on nine compounds of Pd, Pt or Ir without moments, none an oxide, fluoride or chloride, HSE06 missed the measured gap by 0.3 eV on average, either way.", "The remaining notes are on the crystal's structure and ground state.", "In an intermetallic compound, boride, carbide or silicide of a transition metal, the gap in r²SCAN can be too wide as well as too narrow."], "caution": "Some of these results are doubtful; see the notes after them.", "values": {"refractive_index_at_long_wavelengths": 3.81, "electronic_permittivity": 14.5, "refractive_index_at_589_nm": 4.48, "abbe_number": null, "onset_of_direct_absorption_at_1_per_μm_eV": 2.63, "onset_above_band_gap_eV": 0.45, "onset_of_direct_absorption_at_10_per_μm_eV": 2.71, "direct_absorption_at_589_nm_per_μm": 0, "efficiency_of_an_ideal_solar_cell_0.5_μm_thick_by_direct_absorption_percent": 8.1}, "structure": {"cell": {"a": 6.458}, "sites": [["Li", "4a", 0, 0, 0], ["Zr", "4c", 0.25, 0.25, 0.25], ["Ir", "4b", 0.5, 0.5, 0.5], ["Sn", "4d", 0.75, 0.75, 0.75]], "relaxed_in": "r²SCAN", "starting_structure": "a calculated one from the Open Quantum Materials Database"}, "ground_state": {"method": "r²SCAN", "program": "dft", "energy_above_hull_meV_per_atom": 0, "magnetic_order": "none"}, "notes_on_the_results": {"notes": ["Every transition is moved up by 0.40 eV, which makes the least direct gap 2.63 eV, as in HSE06. The band gap in HSE06 is 2.18 eV, and without phonons nothing is absorbed between the two.", "The transition across r²SCAN's least direct gap, at W, is allowed: its Kane energy 2|p|²/m is 1.12 eV, as a mean over polarisations.", "Up to 10 eV, the mean ε₂, smoothed by 0.1 eV, has peaks of 40 at 3.4 eV, 22 at 4.9 eV, 7.4 at 8.0 eV and 5.0 at 9.2 eV.", "The index rises by 0.9446 from 656 to 486 nm, for an Abbe number of 3.7, which doesn't count, since the crystal absorbs at or near those wavelengths.", "Sunlight (AM1.5G) offers 11.0 mA/cm² above the band gap of 2.18 eV, of which a film 500 nm thick on a mirror, with no reflection at its front, absorbs 4.7 by direct transitions. With only the radiative loss of a perfect absorber with that gap, a film's efficiency would be 8.1%. With so indirect a gap a real film also absorbs with a phonon's help, as silicon does, and could be far more efficient.", "Spin–orbit coupling, which is left out, narrows the least direct gap by 0.08 eV, and may move the onsets by as much."]}, "run_times": {"this_property": ["HSE06 single point with band energies (4 atoms, 5×5×5 k-mesh, bands at 5 k-points): 9 s on 16 vCPUs (Intel Xeon).", "r²SCAN single point with independent-particle optics (4 atoms, 6×6×6 k-mesh, 48 bands, k·p interpolation between the k-points): 16 s on 4 vCPUs (AMD EPYC).", "r²SCAN single point with independent-particle optics (4 atoms, 6×6×6 k-mesh, 1 k-point for the optics, 17 empty bands): 6 s on 4 vCPUs (AMD EPYC).", "Together these used 3.9 vCPU-minutes."]}}